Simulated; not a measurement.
{"formula": "Ca7TiN6", "space_group": "Ibam", "property": "electric field gradients and quadrupole couplings", "method": {"name": "r²SCAN", "program": "dft", "known_error": "In our tests on 74 crystals, 83 quadrupole couplings of various elements lay typically 10% from the measured ones, and within 25% four times in five, though small ones can be far off."}, "notes": ["The gradients are for atoms at rest. Vzz is the tensor's principal value of largest size. A coupling is the size of eQVzz/h, for the isotope's tabulated quadrupole moment Q (Stone, IAEA, INDC(NDS)-0833, 2021). A site's number counts its element's sites in the structure's order.", "The remaining notes are on the crystal's structure and ground state.", "The gap in r²SCAN is typically 20 to 30% too narrow, by our tests."], "caution": "Some of these results are doubtful; see the notes after them.", "values": {"sites": {"Ca1": {"Vzz_1e21_V_per_m2": -7.06, "asymmetry": 0.37, "isotope": "43Ca", "quadrupole_coupling_size_MHz": 6.96, "highest_NQR_line_MHz": 1.47}, "Ca2": {"Vzz_1e21_V_per_m2": 4.77, "asymmetry": 0.84, "isotope": "43Ca", "quadrupole_coupling_size_MHz": 4.7, "highest_NQR_line_MHz": 0.932}, "Ca3": {"Vzz_1e21_V_per_m2": -4.2, "asymmetry": 0.12, "isotope": "43Ca", "quadrupole_coupling_size_MHz": 4.14, "highest_NQR_line_MHz": 0.886}, "Ti": {"Vzz_1e21_V_per_m2": 6.1, "asymmetry": 0.01, "isotope": "49Ti", "quadrupole_coupling_size_MHz": 36.4, "highest_NQR_line_MHz": 7.81}, "N1": {"Vzz_1e21_V_per_m2": -1.24, "asymmetry": 0.62, "Vzz_axis": "towards a neighbouring Ca", "isotope": "14N", "quadrupole_coupling_size_MHz": 0.614, "highest_NQR_line_MHz": 0.556}, "N2": {"Vzz_1e21_V_per_m2": 3.14, "asymmetry": 0.83, "Vzz_axis": "at 77° to its shortest bond (to Ti)", "isotope": "14N", "quadrupole_coupling_size_MHz": 1.55, "highest_NQR_line_MHz": 1.49}}}, "structure": {"cell": {"a": 6.293, "b": 11.444, "c": 12.722}, "sites": [["Ca", "4a", 0, 0, 0.25], ["Ca", "8j", 0.2212, 0.0454, 0], ["Ca", "16k", 0.1264, 0.2779, 0.1258], ["Ti", "4b", 0.5, 0, 0.25], ["N", "8j", 0.1115, 0.8429, 0], ["N", "16k", 0.189, 0.3948, 0.3236]], "relaxed_in": "r²SCAN", "starting_structure": "a calculated one from the Materials Project"}, "ground_state": {"method": "r²SCAN", "program": "dft", "energy_above_hull_meV_per_atom": 27, "magnetic_order": "none"}, "notes_on_the_results": {"notes": ["By Löwdin's projections, N1's p orbital along the axis of Vzz holds 1.46 electrons, and the two across it 1.43 each on average; N2's p orbital along the axis of Vzz holds 1.40 electrons, and the two across it 1.46 each on average. These counts move charge from anions to cations, so they compare only between sites with like neighbours, and to about 0.03 electron. In our tests an imbalance of under 0.2 electron followed the gradient poorly.", "Where the asymmetry is near 1, Vzz's sign and axis say little."]}, "run_times": {"this_property": ["r²SCAN single point with electric field gradients (28 atoms, 96 k-points): 16 s on 16 vCPUs (AMD EPYC).", "r²SCAN single point (28 atoms, 96 k-points): 19 s on 16 vCPUs (AMD EPYC).", "Together these used 9.3 vCPU-minutes."]}}